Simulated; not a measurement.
{"formula": "Au4Al", "space_group": "P2_13", "property": "electron–phonon coupling and superconductivity", "method": {"name": "Harmonic phonons and their coupling to the electrons by linear response in r²SCAN, without spin–orbit coupling, and then the isotropic Eliashberg equations, with an assumed μ* of 0.13, the conventional value (arXiv:cond-mat/9604124), which we take at the phonons' root mean square energy", "program": "dft", "known_error": "In our tests on 39 superconductors it gave 0.3 to 5.5 times the measured transition temperature, and typically 1.3 times, on 20 its λ was typically 1.5 times the value inferred from experiment, and a few metals that hardly superconduct, or don't, got transitions of up to 12 K."}, "notes": ["The mesh of phonons stands for a supercell 12 Å wide. The electrons' smearing of 0.4 eV, with which the phonons were calculated, can hide a weak charge-density wave. For the sums over the Fermi surface, the phonons and their coupling were interpolated onto a much denser mesh.", "Our own script gets the gap at 0 K, which is Δ and not 2Δ, from the isotropic transition by Mitrović's fit, the coherence length from that gap, and the penetration depth from λ and the plasma energy, as means over directions for a crystal without defects.", "The remaining notes are on the crystal's structure and ground state.", "The measured crystal that matches it was made under high pressure, and may be only metastable at normal pressure."], "caution": "Some of these results are doubtful; see the notes after them.", "structure": {"cell": {"a": 6.977}, "sites": [["Au", "4a", 0.0666, 0.0666, 0.0666], ["Au", "12b", 0.0346, 0.8628, 0.6984], ["Al", "4a", 0.686, 0.686, 0.686]], "relaxed_in": "r²SCAN", "starting_structure": "a measured one from the Crystallography Open Database"}, "values": {"electron_phonon_coupling_lambda": 0.64, "lambda_by_the_element_that_moves": {"Au": 0.57, "Al": 0.07}, "three_lowest_branches_share_of_lambda_percent": 14, "most_strongly_coupled_share_of_the_zone_that_gives_half_of_lambda_percent": 44, "superconducting_temperature_K": 1.4, "superconducting_temperature_at_other_mu_star_K": {"0.10": 2.0, "0.16": 0.97}, "superconducting_temperature_anisotropic_K": 1.5, "superconducting_temperature_by_mcmillans_formula_K": 1.7, "superconducting_temperature_by_allen_and_dynes_formula_K": 1.7, "superconducting_gap_meV": 0.22, "gap_spread_percent": 13, "london_penetration_depth_nm": 68, "coherence_length_nm": 300, "sommerfeld_coefficient_with_phonon_enhancement_mJ_per_K2_per_mol_of_formula_units": 6.5, "states_of_both_spins_at_fermi_level_per_eV_per_atom": 0.34, "plasma_energy_eV": 3.7, "root_mean_square_fermi_speed_1e6_m_per_s": 0.52, "coupling_weighted_logarithmic_mean_phonon_energy_meV": 7.2, "coupling_weighted_root_mean_square_phonon_energy_meV": 12, "lambda_times_mean_square_phonon_energy_meV2": 93, "phonon_energy_below_which_half_of_lambda_lies_meV": 6.3, "highest_phonon_energy_meV": 33}, "measured": ["Measured: superconducting temperature 0.7 K."], "ground_state": {"method": "r²SCAN", "program": "dft", "energy_above_hull_meV_per_atom": 0, "magnetic_order": "none"}, "notes_on_the_results": {"notes": ["The density of states is averaged over much less than 0.1 eV, and a mean over that range differs from it.", "The anisotropic transition temperature is from equations that let the gap vary over the Fermi surface, and follow the density of states away from the Fermi level. At a quarter of that temperature, the middle 90% of the states at the Fermi level have gaps of 0.22 to 0.25 meV, a spread of 13% of their mean.", "With an eighth of the points on the mesh for the Fermi surface, λ comes out within 1%, and the transition within 0.1 K. The density of states on the mesh for the Fermi surface is 8% above the converged one, so λ is probably about as much too high. The figure that is given for the states at the Fermi level is the converged one, and not the mesh's. There were 2 runs, in which the phonons' mesh, the k-points and the Fermi surface's mesh stood for supercells of the following widths. At 12, 36 and 97 Å, the Fermi surface wasn't well resolved, and λ was 0.64. The run at 12, 36 and 145 Å gave this result. The phonons' own mesh wasn't refined. At q = (0.5, 0, 0) and q = (0.5, 0.5, 0.5) in the reciprocal axes of the cell that is given, where a distortion would double the primitive cell, the phonons are merely interpolated, so an instability there could be missed.", "The Fermi level lies on a narrow peak, where the density of states is 40% above its mean over about 0.2 eV either way. The smeared phonons don't feel that peak, and scattering would wash it out, so λ may be too high. Spin–orbit coupling is left out, which may matter with Au."]}, "run_times": {"this_property": ["r²SCAN single point, 2 runs (20 atoms): 17 s (32 k-points) and 81 s (250 k-points) on 4 vCPUs (Intel Xeon).", "r²SCAN relaxation (20 atoms, 108 k-points, 3 steps): 7 s on 16 vCPUs (AMD EPYC).", "r²SCAN DFPT electron–phonon coupling with its ground state, Boltzmann resistivity and Eliashberg equations, 2 runs (20 atoms, 108 k-points, 4-point q-mesh): 90 min (6,912-point fine k- and q-mesh) and 93 min (2,048-point fine k- and q-mesh) on 60 vCPUs (Intel Xeon).", "Together these used 183 vCPU-hours."]}}